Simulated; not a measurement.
{"formula": "LaCo2SbN", "space_group": "Cmcm", "property": "orbital make-up of the electronic states", "method": {"name": "r²SCAN, with Löwdin's projections of the states", "program": "our DFT code", "known_error": "In our tests on 61 crystals, our DFT code and VASP agreed within 0.05 eV on a centre and 1 point on a share nine times in ten, but another choice of orbitals often changes a share by 10 to 60% of itself, and typically moves a centre by 0.1 eV, or by 0.3 for an early metal's d and 0.7 for a metal's p."}, "notes": ["Our DFT code projects the states on free atoms' orbitals, made orthogonal by Löwdin's method, and our own script averages over energy, so counts and shares are approximate.", "A shell's centre is the mean energy of the middle 80% of its filled states, over all its element's atoms, and its marks are the means around their 10% and 90% points. Its count includes its share of the bonds, so a formally empty shell has one too.", "What a shell has below the lowest energy that is counted, as in the 2s bands of N, O and F, is left out, so its count can be short.", "Energies are from the Fermi level, and states are counted down to −12 eV, or −17 for Sb 5s. A shell may have gaps between its marks, so its centre is a mean and needn't be a level. Weight in a distant band can pull a mark far out, and the centre too.", "Densities of states are of both spins, and are converged to about 5%, except beside narrow peaks and in dips. Those at the Fermi level are averaged over about 0.1 eV, so beside a steep edge they take in its tail.", "The rest of the states lies in shells that aren't named, such as most elements' outer s, or in no orbital, as between the atoms. Most metals' empty p shells aren't projected on, so their neighbours' counts and shares take in part of that weight.", "The d shell of La is wide enough to take in part of the neighbours' states, so its weight in the filled states and at the Fermi level can be too high.", "The f shell of La is empty in the free atom, so its count is mixed in from other states, and its weight in the filled states and at the Fermi level depends much on the projection.", "These states are calculated without spin–orbit coupling, which would split Sb 5p.", "The remaining notes are on the crystal's structure and ground state.", "r²SCAN can give a metal moments that are too large, or that the real one lacks, and can choose the wrong order.", "r²SCAN puts the magnetic metals Cr, Fe and Co too low in energy beside many of their compounds, so this crystal's energy above the hull may be too high."], "values": {"filled_shells": {"La 5d": {"electrons_per_atom": 2.0, "centre_eV": -3.02, "lower_mark_eV": -7.1, "upper_mark_eV": -0.7}, "La 4f": {"electrons_per_atom": 0.2, "centre_eV": -1.95, "lower_mark_eV": -5.0, "upper_mark_eV": -0.2}, "Co 3d": {"electrons_per_atom": 7.8, "centre_eV": -2.05, "lower_mark_eV": -4.4, "upper_mark_eV": -0.6}, "Sb 5s": {"electrons_per_atom": 1.5, "centre_eV": -10.46, "lower_mark_eV": -11.2, "upper_mark_eV": -7.3}, "Sb 5p": {"electrons_per_atom": 3.6, "centre_eV": -3.95, "lower_mark_eV": -5.8, "upper_mark_eV": -1.6}, "N 2p": {"electrons_per_atom": 4.1, "centre_eV": -4.23, "lower_mark_eV": -5.9, "upper_mark_eV": -1.4}}, "states_at_the_fermi_level_per_eV_per_atom": 0.52, "mean_states_per_eV_per_atom_in_ranges_from_the_fermi_level": {"−1.5 to 0 eV": 1.06, "−0.3 to 0 eV": 0.69, "0 to 0.3 eV": 0.39, "0 to 1.5 eV": 0.61}, "shares_at_the_fermi_level_percent": {"Co 3d": 66, "Sb 5p": 8, "La 5d": 8, "N 2p": 8, "La 4f": 4, "Sb 5s": 1, "the rest": 5}, "states_at_the_fermi_level_per_eV_per_atom_of_its_element": {"La 5d": 0.21, "La 4f": 0.1, "Co 3d": 0.87, "Sb 5s": 0.025, "Sb 5p": 0.22, "N 2p": 0.2}}, "structure": {"cell": {"a": 3.9, "b": 11.737, "c": 7.108}, "sites": [["La", "4c", 0, 0.4565, 0.25], ["Co", "8f", 0, 0.1522, 0.0528], ["Sb", "4c", 0, 0.7306, 0.25], ["N", "4a", 0, 0, 0]], "relaxed_in": "r²SCAN", "starting_structure": "a calculated one, made by putting other elements into a structure from the Materials Project or the Crystallography Open Database and relaxing it with the learned potential PET-OMat"}, "ground_state": {"method": "r²SCAN", "program": "our DFT code", "energy_above_hull_meV_per_atom": 74, "magnetic_order": "antiferromagnetic"}, "notes_on_the_results": {"notes": ["Within 1.5 eV of the Fermi level the density of states, per eV and atom and averaged over about 0.1 eV, is highest (1.68) at −1.05 eV. It stays above half of that from −1.98 to −0.48 eV, which reaches beyond those 1.5 eV. Within 1.5 eV of the Fermi level it is lowest (0.36) at +0.15 eV."]}, "run_times": {"this_property": ["Our DFT code, r²SCAN single point with density of states (10 atoms, 500 k-points, 3,240-point k-mesh for the density of states, spin-polarised): 1.9 min on 16 vCPUs (AMD EPYC)."]}}